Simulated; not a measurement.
{"formula": "RbLiUTe3", "space_group": "Cmcm", "property": "magnetic ground state among collinear orders", "method": {"name": "r²SCAN+rVV10", "program": "dft", "known_error": "On compounds of Ce, Yb and the actinides in our tests, it told rightly whether a magnet has a net moment or is an antiferromagnet in 29 of 41, and gave moments to 30 of 43 that have no magnetic order. Its competing phases and elements may have used any of our builds. Put on one zero, their energies agreed within 0.13 meV per atom in nine of ten, but about one magnetic run in fifty ended in another state."}, "notes": ["The moments are spins alone, and a site's is that within a sphere whose radius is about 0.4 of its atom's shortest bond.", "A label such as Te1 counts that element's sites, in the structure's order.", "The values with spin–orbit coupling rest on a further run, with no atom moved and the spins started along c. All the others leave it out. A small change in an actinide's spin doesn't show that the coupling matters little.", "A partly filled 5f shell has several states in r²SCAN, and a calculation can end in one that is up to 0.1 eV per atom above the lowest, with another gap and another ranking of the magnetic orders.", "The moments on uranium are the spins alone, without the orbital moment, which opposes the spin and is usually as large or larger. The real moments on uranium, and their order, may be quite different, or they may vanish.", "With moments on an open 5f shell, the gap in r²SCAN+rVV10 was typically one to two thirds of HSE06's in our tests, both without spin–orbit coupling, which may narrow them.", "With spin–orbit coupling a gap in r²SCAN+rVV10 is usually too narrow, so it needn't be nearer the real one than the gap without."], "caution": "Some of these results are doubtful; see the notes after them.", "values": {"magnetic_order": "antiferromagnetic", "kind_of_order_is_decided_in_this_method": true, "net_moment_μB_per_formula_unit": 0.0, "site_moments_μB": {"U": [2.16, -2.16], "Te1": [0.04, -0.04]}, "with_spin_orbit": {"sizes_of_spin_moments_μB": {"U": 2.03}}, "without_it_on_the_same_k_points": {"sizes_of_spin_moments_μB": {"U": 2.16}}, "list_of_orders": [{"order": "spins opposed in none of the U–U pairs at 4.53 Å, half at 5.86 Å and all at 8.02 Å", "energy_meV_per_magnetic_atom": -35}, {"order": "spins opposed in none of the U–U pairs at 4.53 Å, half at 5.86 Å and none at 8.02 Å", "energy_meV_per_magnetic_atom": -34}, {"order": "the ground state's order (spins opposed in all of the U–U pairs at 4.53 Å, none at 5.86 Å and half at 8.02 Å)", "energy_meV_per_magnetic_atom": -3.8}, {"order": "spins opposed in all of the U–U pairs at 4.53 Å, half at 5.86 Å and half at 8.02 Å", "energy_meV_per_magnetic_atom": -1.6}, {"order": "parallel spins", "energy_meV_per_magnetic_atom": 0}, {"order": "spins opposed in all of the U–U pairs at 4.53 Å, all at 5.86 Å and half at 8.02 Å", "energy_meV_per_magnetic_atom": 0.7}]}, "structure": {"cell": {"a": 4.528, "b": 15.395, "c": 11.727}, "sites": [["Rb", "4c", 0, 0.255, 0.25], ["Li", "4c", 0, 0.5389, 0.25], ["U", "4a", 0, 0, 0], ["Te", "4c", 0, 0.9405, 0.25], ["Te", "8f", 0, 0.37, 0.5493]], "relaxed_in": "r²SCAN+rVV10", "starting_structure": "a calculated one from the Open Quantum Materials Database"}, "ground_state": {"method": "r²SCAN+rVV10", "program": "dft", "energy_above_hull_meV_per_atom": 5}, "notes_on_the_results": {"notes": ["By their coarse meshes of k-points, the list's energies can be several meV off.", "Spins are opposed in all of the U–U pairs at 4.53 Å and in none at 5.86 Å. The spins form alternating (110) layers, 4.3 Å apart. The pairs that Te bridges at over 140° are U–Te–U at 5.86 Å (145°), all parallel.", "This is the lowest state found from ten collinear starts. The list's distances and energies, per U, are from rougher runs with fewer k-points, on the structure relaxed from parallel spins. With the full k-points, and relaxed only where that promised a gain, this state lies 5.9 meV per U below parallel spins. Relaxing this order promised next to no gain, so its structure is the one to which the parallel start relaxed. The order that is lowest in the list ends 9.0 meV per U above this one. The list leaves out further states, from +1.1 up. In the list, the states at −35, −34 and 0 are metals.", "The list's differences are far larger than the final runs', so its states probably have other fillings of the orbitals, and those differences aren't couplings of the spins.", "The ground state's band edges weren't searched for again with spin–orbit coupling, so its gap with that may be too wide."]}}